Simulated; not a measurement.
{"formula": "YAu4Zn2", "space_group": "I4/mmm", "property": "optical response and colour of a metal", "method": {"name": "r²SCAN", "program": "dft", "known_error": "In our tests on 21 metals, its reflectance near 633 nm missed the measured one by 4 percentage points in the median, but by 19 to 28 in copper, TiN and AuAl₂, and in an earlier test by 38 in VN."}, "notes": ["The spectrum is that of independent particles, without local fields or spin–orbit coupling. The free electrons' damping isn't calculated, but taken as 0.1 eV. The transitions between bands are smeared by 0.1 eV, and their lifetimes, which would smooth peaks and dips, are left out.", "A reflectance is a flat surface's at normal incidence, and the colour is that of its mirror reflection in daylight. They and ε are means over polarisations. The film is free-standing and has that mean ε, and the sunlight is AM1.5G. The sphere is far smaller than the wavelength, and a value for a range is a mean over photon energy.", "r²SCAN puts the filled d bands of Au too high, so any transitions from them begin too low, in a true metal by some tenths of an eV.", "The lowest plasmon is taken as the first energy at which ε₁ rises through zero with an ε₂ under 2, or under 5 if that zero is sharp. The strongest peak of energy loss can lie far higher. Over 8 eV ε₁ often grazes zero, so the plasmon can be many eV wide, and another zero could have counted. Its energy hasn't been tested against measurement."], "structure": {"cell": {"a": 6.925, "c": 5.275}, "sites": [["Y", "2a", 0, 0, 0], ["Au", "8h", 0.2997, 0.2997, 0], ["Zn", "4d", 0, 0.5, 0.25]], "relaxed_in": "r²SCAN", "starting_structure": "a calculated one from the Alexandria database"}, "values": {"unscreened_plasma_energy_of_free_electrons_eV": 5.76, "polarisation_of_plasmon_and_onset": "none, as they are those of the mean ε", "lowest_plasmon_eV": 11.02, "interband_onset_eV": null, "reflectance_percent": {"450 nm": 53, "550 nm": 59, "633 nm": 63, "650 nm": 63}, "permittivity_at_633_nm": {"ε1": -8.8, "ε2": 19}, "interband_ε2": {"0.5 eV": 79, "0.75 eV": 42, "1 eV": 25, "1.25 eV": 19, "1.5 eV": 20, "2 eV": 18, "3 eV": 12, "5 eV": 5.9}, "plasmonic_quality_−ε1/ε2_at_633_nm": 0.45, "colour_CIELAB": {"L*": 81, "a*": 0, "b*": 5, "C*": 5}, "sunlight_absorbed_by_an_opaque_piece_percent": 34, "daylight_through_a_10_nm_film_percent": 27, "width_of_hyperbolic_range_eV": 0.0, "absorption_of_a_small_sphere_in_water_um2_per_um3": {"400 to 700 nm": 18, "700 to 1350 nm": 5.2}, "mean_interband_ε2_from_800_to_2500_nm": 33}, "ground_state": {"method": "r²SCAN", "program": "dft", "energy_above_hull_meV_per_atom": 0, "magnetic_order": "none"}, "notes_on_the_results": {"notes": ["The free electrons' plasma energy is 5.76 eV (5.7 across c and 5.8 along c). The mean ε₁ first rises through zero at 10.41 eV, but with an ε₂ of 2.2 that is too damped to count as a plasmon. With such a loss a zero counts only if its width is under a fifth of its energy, and this one's width is more than that energy. The lowest zero that is sharp, or has little loss, is the plasmon at 11.02 eV.", "Up to 8 eV, the mean ε₂ of the transitions between bands has a local peak of 25 at 1.7 eV. It is already over 1 at 0.3 eV, the lowest energy that is looked at, so no onset is given. A clear window, in which it stays under 1 just above the plasmon, is looked for only where the plasmon lies under 5 eV.", "At 633 nm, depending on the polarisation, it reflects 66% across c and 56% along c, a contrast of 10 points.", "The absorption of a small sphere of it in water has no strong, clear peak between 0.5 and 5 eV, but rises to 87 μm² per μm³ by 5 eV. The sphere's plasmon needs ε₁ near −3.5 and a small ε₂.", "From 2.20 eV to 2.53 eV, ε₁ is negative for one polarisation and positive for another, and that is the widest of several such stretches. But to count as hyperbolic it has to be larger in size than ε₂ in both, and no such range is 0.05 eV wide. Within that stretch it comes nearest at 2.44 eV, where ε is −8.1 + 13i across c and 2.7 + 15i along c."]}, "run_times": {"this_property": ["r²SCAN single point with independent-particle optics (7 atoms, 8×8×8 k-mesh, 101 bands, k·p interpolation between the k-points): 56 s on 4 vCPUs (AMD EPYC)."]}}